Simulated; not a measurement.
{"formula": "Nb", "space_group": "Im-3m", "property": "relaxed structure and ground state", "method": {"name": "rVV10", "program": "VASP 6.6.1", "in_general": "The crystal is relaxed with density functional theory in VASP, a plane-wave PAW code, using rVV10, a nonlocal van der Waals functional, with spin. DFT starts from a learned potential's guess (PET-MAD or PET-OMat) where that lies near the starting structure, and from the starting structure too where the guess goes far. A few collinear magnetic orders are tried wherever a moment survives, and the relaxation keeps the starting symmetry unless such an order lowers it. All this is at 0 K, for perfectly ordered crystals, without zero-point energy, spin–orbit coupling or a Hubbard U. VASP gives the energies, forces and stresses, and our own optimiser moves the atoms and the cell, with the stress corrected for the finite cutoff."}, "values": {"volume_Å3_per_atom": 18.58, "density_g_per_cm3": 8.3, "formation_energy_eV_per_atom": 0.0, "band_gap_eV": 0.0, "magnetic_order": "none"}, "structure": {"cell": {"a": 3.337}, "sites": [["Nb", "2a", 0, 0, 0]], "relaxed_in": "rVV10", "starting_structure": "a measured one from the Crystallography Open Database", "before_relaxation": {"space_group": "Im-3m", "cell": {"a": 3.306}, "sites": [["Nb", "2a", 0, 0, 0]]}}, "measured": ["Measured at an unlisted temperature: a = 3.300 Å (Wyckoff, Crystal Structures, volume 1, 1963; COD 9008546). The relaxed volume is 3.4% larger.", "The calculation began from the structure of COD 1539041 (Roberge, Journal of the Less-Common Metals 40, 161, 1975)."], "notes_on_the_results": {"notes": ["Relaxed Nb: space group Im-3m, 1 atom in the primitive cell, 18.58 Å³ per atom, 8.30 g/cm³", "Neighbours: Nb has 14 Nb (8 at 2.89 and 6 at 3.34 Å).", "Formation energy: 0.000 eV per atom, from bcc Nb (space group Im-3m).", "Magnetism: no moments. No lower state came from starting with parallel or opposed spins. The first, coarse run had moments, which died in the relaxation.", "Band gap (rVV10): none, so it is a metal. The density of states at the Fermi level, averaged over about 0.1 eV, is 1.58 per eV per atom."]}, "run_times": {"this_calculation": ["VASP, rVV10 single point, 6 runs (light settings): from 8 s (1 atom, 13×13×13 k-mesh) to 32 s (2 atoms, 1,024 k-points, spin-polarised) on 16 vCPUs, summing to 1.7 min.", "The learned potential PET-OMat, finite-difference Hessian to precondition DFT's relaxation, 3 runs (1 atom): 12 to 13 s each on 4 vCPUs (AMD EPYC), summing to 37 s.", "VASP, rVV10 relaxation, 3 runs (1 atom, 3 steps): from 39 s (14×14×14 k-mesh, spin-polarised) to 49 s (18×18×18 k-mesh) on 16 vCPUs (AMD EPYC), summing to 2.2 min.", "VASP, rVV10 single point with band energies (1 atom, 14×14×14 k-mesh, bands at 198 k-points): 19 s on 16 vCPUs (AMD EPYC).", "Together these used 70 vCPU-minutes."]}}